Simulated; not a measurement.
{"formula": "BaAu2GeSe2S2", "space_group": "C2", "property": "relaxed structure and formation energy", "method": {"name": "r²SCAN+rVV10", "program": "our DFT code"}, "notes": ["A learned potential took the relaxation's first steps, and DFT finished it. No distortion of lower symmetry was looked for, except any that an order of spins or orbitals brings, so the crystal may be unstable against one.", "The values with spin–orbit coupling rest on a further run, with no atom moved. All the others leave it out. In our tests on six compounds, our DFT code and VASP differed by 0.01 eV per atom on average in the coupling's effect on the formation energy.", "The hull is built from a list of measured and predicted phases of these elements, in the same method. Most of those were relaxed by a learned potential and then loosely by DFT, which in a few left the potential's cell as it was.", "In our tests the cohesive energies of 22 transition metals missed by 0.4 eV per atom on average, and a compound carries its elements' errors in proportion.", "A label such as Au1 counts that element's sites, in the structure's order.", "Our list of phases has no other structure of this formula, so none was compared."], "caution": "Some of these results are doubtful; see the notes after them.", "structure": {"cell": {"a": 10.112, "b": 8.171, "c": 6.518, "beta": 129.05}, "sites": [["Ba", "2a", 0, 0, 0], ["Au", "2b", 0, 0.325, 0.5], ["Au", "2b", 0, 0.6818, 0.5], ["Ge", "2a", 0, 0.4899, 0], ["Se", "4c", 0.1812, 0.6623, 0.3743], ["S", "4c", 0.164, 0.3319, 0.96]], "relaxed_in": "r²SCAN+rVV10", "before_relaxation": {"source": "a calculated one from the Open Quantum Materials Database", "space_group": "C2", "cell": {"a": 10.338, "b": 8.349, "c": 6.588, "beta": 128.78}, "sites": [["Ba", "2a", 0, 0, 0], ["Au", "2b", 0, 0.3226, 0.5], ["Au", "2b", 0, 0.678, 0.5], ["Ge", "2a", 0, 0.488, 0], ["Se", "4c", 0.1782, 0.6621, 0.3713], ["S", "4c", 0.1591, 0.3289, 0.9564]]}}, "values": {"formation_energy_eV_per_atom": -0.812, "energy_above_hull_meV_per_atom": 30, "cohesive_energy_eV_per_atom": 4.0, "band_gap_eV": 0.91, "gap_is_direct": false, "least_direct_gap_eV": 0.96, "density_g_per_cm3": 6.56, "volume_Å3_per_atom": 26.14, "magnetic_order": "none", "formation_energy_with_spin_orbit_eV_per_atom": -0.8, "band_gap_with_spin_orbit_eV": 0.87, "least_direct_gap_with_spin_orbit_eV": 0.94, "dimensions_of_bonding": 3, "is_polar": true, "nearest_neighbours_Å": {"Ge–S": 2.24, "Au–S": 2.34, "Ge–Se": 2.38, "Au–Se": 2.44, "Ba–S": 3.27}, "neighbours": {"Ba": "4 S (2 at 3.27 and 2 at 3.52 Å) and 4 Se (2 at 3.36 and 2 at 3.50 Å)", "Au1": "2 S at 2.34 Å (177° apart), 1 Au at 2.92 Å and 2 Se at 3.08 Å [AuS₂Se₂, with angles of 84, 97, 129 and 177°; 2 more Se at 3.68 Å]", "Au2": "2 Se at 2.44 Å (173° apart), 1 Au at 2.92 Å and 2 S at 3.22 Å [AuSe₂S₂, with angles of 84, 99, 135 and 173°; 2 more S at 3.69 Å]", "Ge": "2 S at 2.24 Å and 2 Se at 2.38 Å [GeS₂Se₂ tetrahedron]", "Se": "1 Ge at 2.38 Å, 2 Au at 2.44 and 3.08 Å and 2 Ba at 3.36 and 3.50 Å", "S": "1 Ge at 2.24 Å, 2 Au at 2.34 and 3.22 Å and 2 Ba at 3.27 and 3.52 Å"}, "shortest_distances_of_other_pairs_Å": {"Au–Ge": 3.53}, "lowest_mixture_of_other_formulas": [{"formula": "BaGeS3", "space_group": "P2_1/c", "share_of_atoms": 0.312, "formation_energy_eV_per_atom": -1.35, "structure_is_from": "the Materials Project"}, {"formula": "AuSe", "space_group": "C2/m", "share_of_atoms": 0.25, "formation_energy_eV_per_atom": -0.088, "structure_is_from": "the Materials Project"}, {"formula": "Ba2GeSe2S2", "space_group": "P2_1/m", "share_of_atoms": 0.219, "formation_energy_eV_per_atom": -1.687, "structure_is_from": "OQMD"}, {"formula": "Au", "share_of_atoms": 0.125}, {"formula": "GeSe2", "space_group": "I-42d", "share_of_atoms": 0.094, "formation_energy_eV_per_atom": -0.301, "structure_is_from": "the Materials Project"}], "energy_above_that_mixture_meV_per_atom": 30}, "notes_on_the_results": {"notes": ["Through its 4 Se and 4 S, Ba shares edges with 8 Au and 2 Ge, and corners with 8 Ba and 4 Ge. Through its 2 Se and 2 S, each Au shares edges with 4 Ba, and corners with 4 Au (Au–Se/S–Au 140 to 143°) and 4 Ge. Through its 2 Se and 2 S, Ge shares edges with 2 Ba, and corners with 4 Ba and 8 Au.", "The formation energy is relative to bcc Ba, fcc Au, diamond Ge, trigonal Se and orthorhombic S₈.", "No moments survive from a start with parallel spins.", "The band gap is indirect, from the zone-boundary point k = (0, 1, 0) to Γ. The least direct gap lies at the zone-boundary point k = (0, 1, 0). Here k is in the reciprocal axes of the conventional cell.", "At its size, the gap in r²SCAN+rVV10 is typically 20 to 40% too narrow, by our tests, and can be under half the real one."], "on_the_method": {"known_error": "On compounds with a large volume per atom in our tests, it missed measured formation enthalpies by 0.06 eV per atom and volumes by 1.7% on average. Its competing phases and elements may have used any of our builds. Put on one zero, their energies agreed within 0.13 meV per atom in nine of ten, but about one magnetic run in fifty ended in another state."}}, "run_times": {"relaxation_and_ground_state": ["The learned potential PET-MAD, first guess at the structure, which DFT may not use (8 atoms): 12 s on 4 vCPUs (Intel Xeon).", "Our DFT code, r²SCAN+rVV10 single point, 4 runs (8 atoms): from 11 s (60 k-points) to 26 s (6×6×6 k-mesh) on 4 vCPUs (AMD EPYC), summing to 80 s.", "Our DFT code, r²SCAN+rVV10 relaxation (8 atoms, 100 k-points, 7 steps): 17 s on 16 vCPUs (AMD EPYC).", "Our DFT code, r²SCAN+rVV10 single point with band energies (8 atoms, 108 k-points, bands at 150 k-points): 19 s on 16 vCPUs (AMD EPYC).", "Our DFT code, r²SCAN+rVV10 single point with band energies (8 atoms, 108 k-points, bands at 10 k-points): 17 s on 4 vCPUs (AMD EPYC).", "Our DFT code, r²SCAN+rVV10+SOC single point with band energies (8 atoms, 60 k-points, bands at 11 k-points): 14 s on 16 vCPUs (AMD EPYC).", "Together these used 21 vCPU-minutes."]}}